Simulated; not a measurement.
{"formula": "LiPaZrSe4", "space_group": "Imma", "property": "orbital make-up of the electronic states", "method": {"name": "r²SCAN+rVV10, with Löwdin's projections of the states", "program": "our DFT code", "known_error": "In our tests on 61 crystals, our DFT code and VASP agreed within 0.05 eV on a centre and 1 point on a share nine times in ten, but another choice of orbitals often changes a share by 10 to 60% of itself, and typically moves a centre by 0.1 eV, or by 0.3 for an early metal's d and 0.7 for a metal's p."}, "notes": ["Our DFT code projects the states on free atoms' orbitals, made orthogonal by Löwdin's method, and our own script averages over energy, so counts and shares are approximate.", "A shell's centre is the mean energy of the middle 80% of its filled states, over all its element's atoms, and its marks are the means around their 10% and 90% points. Its count includes its share of the bonds, so a formally empty shell has one too.", "Energies are from the Fermi level, and states are counted down to −12 eV, or −17 for Pa 6d, Zr 4d and Se 4p. A shell may have gaps between its marks, so its centre is a mean and needn't be a level. Weight in a distant band can pull a mark far out, and the centre too.", "In reality the 5f states of Pa are much changed by spin–orbit coupling and by correlation, which are left out, so their figures are only a rough guide.", "Densities of states are of both spins, and are converged to about 5%, except beside narrow peaks and in dips. Those at the Fermi level are averaged over about 0.1 eV, so beside a steep edge they take in its tail.", "The rest of the states lies in shells that aren't named, such as most elements' outer s, or in no orbital, as between the atoms. Most metals' empty p shells aren't projected on, so their neighbours' counts and shares take in part of that weight.", "The d shell of Pa is wide enough to take in part of the neighbours' states, so its weight in the filled states and at the Fermi level can be too high.", "These states are calculated without spin–orbit coupling, which would split Se 4p.", "The remaining notes are on the crystal's structure and ground state.", "Few compounds of Pa have been made, so a missing competing phase is likelier than usual.", "A partly filled 5f shell has several states in r²SCAN, and a calculation can end in one that is up to 0.1 eV per atom above the lowest, with another gap and another ranking of the magnetic orders.", "r²SCAN puts the filled 5f levels of protactinium too high and the empty ones too low, which can close a gap, and then makes its magnetic order unreliable.", "r²SCAN+rVV10 can give a metal moments that are too large, or that the real one lacks, and can choose the wrong order."], "caution": "The crystal's structure or ground state is in some doubt; see the notes after the results.", "values": {"filled_shells": {"Pa 6d": {"electrons_per_atom": 2.5, "centre_eV": null, "lower_mark_eV": null, "upper_mark_eV": -2.2}, "Pa 5f": {"electrons_per_atom": 1.8, "centre_eV": -1.26, "lower_mark_eV": -3.6, "upper_mark_eV": -0.1}, "Zr 4d": {"electrons_per_atom": 2.8, "centre_eV": null, "lower_mark_eV": null, "upper_mark_eV": -0.2}, "Se 4p": {"electrons_per_atom": 4.6, "centre_eV": -3.71, "lower_mark_eV": -5.0, "upper_mark_eV": -2.5}}, "states_at_the_fermi_level_per_eV_per_atom": 0.43, "mean_states_per_eV_per_atom_in_ranges_from_the_fermi_level": {"−1.5 to 0 eV": 0.19, "−0.3 to 0 eV": 0.66, "0 to 0.3 eV": 0.53, "0 to 1.5 eV": 1.28}, "shares_at_the_fermi_level_percent": {"Pa 5f": 44, "Zr 4d": 35, "Pa 6d": 10, "Se 4p": 7, "the rest": 4}, "states_at_the_fermi_level_per_eV_per_atom_of_its_element": {"Pa 6d": 0.3, "Pa 5f": 1.32, "Zr 4d": 1.04, "Se 4p": 0.056}}, "structure": {"cell": {"a": 7.754, "b": 8.336, "c": 11.252}, "sites": [["Li", "4e", 0, 0.25, 0.6382], ["Pa", "4a", 0, 0, 0], ["Zr", "4c", 0.25, 0.25, 0.25], ["Se", "8h", 0, 0.0184, 0.2528], ["Se", "8i", 0.2512, 0.25, 0.0073]], "relaxed_in": "r²SCAN+rVV10", "starting_structure": "a calculated one from the Alexandria database"}, "ground_state": {"method": "r²SCAN+rVV10", "program": "our DFT code", "energy_above_hull_meV_per_atom": 71, "magnetic_order": "ferromagnetic"}, "notes_on_the_results": {"notes": ["Part of Pa 6d lies far down, among the s bands, which pull its lower mark down to −13.8 eV, and can pull its centre too, which comes out at −5.18 eV, so neither is given as a value.", "Part of Zr 4d lies far down, among the s bands, which pull its lower mark down to −8.6 eV, and can pull its centre too, which comes out at −3.40 eV, so neither is given as a value.", "Within 1.5 eV of the Fermi level the density of states, per eV and atom and averaged over about 0.1 eV, is highest (2.50) at +1.30 eV. Unaveraged, it is under 0.002, as in a gap or a very light band, from about −1.93 to −0.73 eV.", "The remaining notes are on the crystal's structure and ground state.", "The ground state's moments on protactinium are the spins alone, without the orbital moments that spin–orbit coupling brings. The real moments on protactinium, and their order, may be quite different, or they may vanish.", "Spin–orbit coupling takes the ground state's density of states at the Fermi level from 0.43 to 0.57 per eV per atom."]}, "run_times": {"this_property": ["Our DFT code, r²SCAN+rVV10 single point with density of states (14 atoms, 6×6×6 k-mesh, 11×11×11 k-mesh for the density of states, spin-polarised): 5.3 min on 16 vCPUs (Intel Xeon)."]}}